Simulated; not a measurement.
{"formula": "IrAs2", "space_group": "P2_1/c", "property": "relaxed structure and ground state", "method": {"name": "PBE0", "program": "dft", "in_general": "The crystal is relaxed with density functional theory in a plane-wave PAW code, using PBE0, a hybrid functional with a quarter of exact exchange, with spin. DFT starts from a learned potential's guess (PET-MAD or PET-OMat) where that lies near the starting structure, and from the starting structure too where the guess goes far. A few collinear magnetic orders are tried wherever a moment survives, and the relaxation keeps the starting symmetry unless such an order lowers it. All this is at 0 K, for perfectly ordered crystals, without zero-point energy, spin–orbit coupling, a Hubbard U or long-range dispersion forces. Here r²SCAN relaxes each crystal first and searches its magnetic orders. PBE0 then relaxes it again on a coarser k-mesh, and its energy is corrected to the usual mesh by the change that r²SCAN shows between the two. In HSE06, where we tested it, that leaves an error of about 2 meV per atom in an insulator, and up to 20 in a metal. Where both functionals give a crystal no moments and a gap of over 0.15 eV, and r²SCAN shows that the coarser mesh displaces its structure, that is corrected in the same way.", "caveats": ["Here k is in the reciprocal axes of the conventional cell. PBE0 is meant for wide gaps. In our tests, those that it put under 5 eV were 0.5 eV too wide on average, though ZnO's and AgCl's were a little too narrow."]}, "structure": {"cell": {"a": 6.054, "b": 6.072, "c": 6.16, "beta": 113.11}, "sites": [["Ir", "4e", 0.2271, 0.0003, 0.2073], ["As", "4e", 0.1621, 0.129, 0.8147], ["As", "4e", 0.345, 0.6255, 0.1252]], "relaxed_in": "PBE0", "starting_structure": "a measured one from the Crystallography Open Database", "before_relaxation": {"space_group": "P2_1/c", "cell": {"a": 6.055, "b": 6.072, "c": 6.159, "beta": 113.2}, "sites": [["Ir", "4e", 0.218, 0, 0.207], ["As", "4e", 0.162, 0.134, 0.818], ["As", "4e", 0.349, 0.625, 0.13]]}}, "values": {"volume_Å3_per_atom": 17.35, "density_g_per_cm3": 10.91, "formation_energy_eV_per_atom": -0.671, "band_gap_eV": 2.06, "least_direct_gap_eV": 2.23, "magnetic_order": "none"}, "measured": ["Measured at an unlisted temperature: a = 6.055 Å, b = 6.072 Å, c = 6.159 Å and β = 113.20° (Acta Chemica Scandinavica, 1971; COD 9009907). The relaxed volume is 0.1% larger. In the measured cell, the relaxed fractional coordinates put every atom within 0.06 Å of its measured place."], "notes_on_the_results": {"notes": ["Relaxed IrAs₂: space group P2_1/c, 12 atoms in the primitive cell, 17.35 Å³ per atom, 10.91 g/cm³", "Neighbours: Ir has 6 As at 2.42 to 2.51 Å and 1 Ir at 2.93 Å [IrAs₆ octahedron, angles 81 to 106°]. As1 has 3 Ir (2 at 2.42 and 1 at 2.44 Å) and 1 As at 2.45 Å. As2 has 1 As at 2.45 Å and 3 Ir (2 at 2.50 and 1 at 2.51 Å).", "Formation energy: −0.671 eV per atom, from fcc Ir (space group Fm-3m) and grey As (space group R-3m).", "Magnetism: no moments. No lower state with moments came from a search in r²SCAN, or from a start with high spins in PBE0.", "r²SCAN had relaxed the crystal to 17.64 Å³ per atom.", "Band gap (PBE0): 2.06 eV, indirect, from a point near k = (0.43, 0.48, −0.55) to Γ. The least direct gap is 2.23 eV, at a point near k = (0.43, 0.48, −0.55). On this structure r²SCAN's gap is 0.97 eV, from the zone-boundary point k = (0.5, 0, 0) to Γ, and its least direct gap is 1.25 eV. Here k is in the reciprocal axes of the conventional cell. PBE0 is meant for wide gaps. In our tests, those that it put under 5 eV were 0.5 eV too wide on average, though ZnO's and AgCl's were a little too narrow."]}, "run_times": {"this_calculation": ["r²SCAN single point, 5 runs (12 atoms): from 14 s (40 k-points) to 65 s (192 k-points) on 4 vCPUs, summing to 2.2 min.", "r²SCAN relaxation (12 atoms, 96 k-points, 7 steps): 9 s on 16 vCPUs (AMD EPYC).", "PBE0 single point, 3 runs (12 atoms): from 33 s (80 k-points) to 51 s (40 k-points, spin-polarised) on 16 vCPUs (Intel Xeon), summing to 2.0 min.", "PBE0 single point (12 atoms, 40 k-points, spin-polarised): 2.8 min on 16 vCPUs (Intel Xeon).", "PBE0 relaxation (12 atoms, 40 k-points, 7 steps): 89 s on 16 vCPUs (Intel Xeon).", "r²SCAN single point with band energies, 2 runs (12 atoms, 5×5×5 k-mesh): 8 s (bands at 55 k-points) and 14 s (bands at 192 k-points) on 16 vCPUs (Intel Xeon).", "r²SCAN single point with band energies, 4 runs (12 atoms, 5×5×5 k-mesh): from 21 s (bands at 17 k-points) to 27 s (bands at 37 k-points) on 4 vCPUs (Intel Xeon), summing to 97 s.", "PBE0 single point with band energies (12 atoms, 80 k-points, bands at 6 k-points): 52 s on 16 vCPUs (Intel Xeon).", "Together these used 2.3 vCPU-hours."]}}